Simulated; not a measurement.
{"series": "Exchange of hydroxide, oxide or water for C₆H₅NO₂, to give Ta(V) with 1 × picolinate, at a net charge of q", "what_changes": "the net charge q, by protons", "about": "These values are gathered from the members' own records, and the series may have further members that aren't given here. A pair of members is compared in the methods that have both. The methods disagree on it if two put it in opposite orders, each by more than any stated margin, and it's otherwise too close to tell if one is within that margin. Signs are counted likewise. A percentage is null where the mean size is within the margin. Agreement between methods doesn't show that they're right.", "quantities": [{"quantity": "log₁₀ K of exchange, with 12 outer waters", "methods_and_checks": ["Single points in def2-TZVPD and SMD water, with any CCSD(T) in a local approximation (DLPNO) and near its basis limit, on B3LYP-D4's structures and vibrations of the lowest forms that a learned potential proposed, at 25 °C. Any CCSD(T) has ωB97M-V's outer waters. All methods share their arrangements, which scatter by about 6 kJ/mol a solute, so small differences between members may be chance. We found too few measured constants of this sort to check it. As a rough guide, this is the check of our binding constants. Against 553 binding constants that were measured, or follow from measured constants, ωB97M-V's values with 12 outer waters were 2.5 powers of ten off on average (50% of their mean size), with a mean error of +1.8.", "The local approximation can err more for a metal's oxo ions than for other species. On seven such reactions it was within 0.04 eV of canonical CCSD(T) for four, and off by 1.0, 2.2 and 2.3 powers of ten for the rest, the last being for HMnO₄'s pKa with no outer waters, which it puts at −2.0 against the canonical −4.3 (about 50% off)."], "members": [{"member": "q = 0", "note": "[TaO(OH)₃(H₂O)₂] + C₆H₅NO₂ ⇌ [TaO(C₆H₄NO₂)(OH)₂(H₂O)] + 2 H₂O.", "ωB97M-V": 5.9, "PBE0-D3(BJ)": 6.6, "r²SCAN-D4": 4.3, "CCSD(T)": 7.2}, {"member": "q = −1", "note": "[TaO(OH)₄(H₂O)]⁻ + C₆H₅NO₂ ⇌ [TaO(C₆H₄NO₂)(OH)₃]⁻ + 2 H₂O.", "ωB97M-V": 6.0, "PBE0-D3(BJ)": 6.9, "r²SCAN-D4": 4.9, "CCSD(T)": 7.5}], "agreement": {"margin": 0.5, "all methods": {"on_each_member's_sign": {"agree": 2, "disagree": 0}, "on_each_pair's_order": {"agree": 0, "disagree": 0, "too_close_to_tell": 1}}, "PBE0-D3(BJ) against ωB97M-V": {"on_each_member's_sign": {"agree": 2, "disagree": 0}, "on_each_pair's_order": {"agree": 0, "disagree": 0, "too_close_to_tell": 1}, "mean_difference": 0.8, "mean_absolute_difference_as_percent_of_the_mean_size": 13.4, "mean_absolute_difference_in_changes_between_members_as_percent_of_their_mean_size": null}, "r²SCAN-D4 against ωB97M-V": {"on_each_member's_sign": {"agree": 2, "disagree": 0}, "on_each_pair's_order": {"agree": 0, "disagree": 0, "too_close_to_tell": 1}, "mean_difference": -1.35, "mean_absolute_difference_as_percent_of_the_mean_size": 22.7, "mean_absolute_difference_in_changes_between_members_as_percent_of_their_mean_size": null}, "CCSD(T) against ωB97M-V": {"on_each_member's_sign": {"agree": 2, "disagree": 0}, "on_each_pair's_order": {"agree": 0, "disagree": 0, "too_close_to_tell": 1}, "mean_difference": 1.4, "mean_absolute_difference_as_percent_of_the_mean_size": 23.5, "mean_absolute_difference_in_changes_between_members_as_percent_of_their_mean_size": null}}}, {"quantity": "log₁₀ K of exchange, with no outer waters", "methods_and_checks": ["Single points in def2-TZVPD and SMD water, with any CCSD(T) in a local approximation (DLPNO) and near its basis limit, on B3LYP-D4's structures and vibrations of the lowest forms that a learned potential proposed, at 25 °C. Each species' form was chosen by ωB97M-V, allowing for outer waters, and so needn't be its lowest without them, or in another method. We found too few measured constants of this sort to check it. As a rough guide, this is the check of our binding constants. Against 553 binding constants that were measured, or follow from measured constants, ωB97M-V's values with no outer waters were 9.3 powers of ten off on average (185% of their mean size), with a mean error of +9.3.", "The local approximation can err more for a metal's oxo ions than for other species. On seven such reactions it was within 0.04 eV of canonical CCSD(T) for four, and off by 1.0, 2.2 and 2.3 powers of ten for the rest, the last being for HMnO₄'s pKa with no outer waters, which it puts at −2.0 against the canonical −4.3 (about 50% off)."], "members": [{"member": "q = 0", "note": "[TaO(OH)₃(H₂O)₂] + C₆H₅NO₂ ⇌ [TaO(C₆H₄NO₂)(OH)₂(H₂O)] + 2 H₂O.", "ωB97M-V": 8.1, "PBE0-D3(BJ)": 8.2, "r²SCAN-D4": 6.8, "LC-ωPBE-D3(BJ)": 8.6, "CCSD(T)": 9.4}, {"member": "q = −1", "note": "[TaO(OH)₄(H₂O)]⁻ + C₆H₅NO₂ ⇌ [TaO(C₆H₄NO₂)(OH)₃]⁻ + 2 H₂O.", "ωB97M-V": 8.8, "PBE0-D3(BJ)": 8.9, "r²SCAN-D4": 7.7, "LC-ωPBE-D3(BJ)": 9.4, "CCSD(T)": 10.3}], "agreement": {"margin": 0.5, "all methods": {"on_each_member's_sign": {"agree": 2, "disagree": 0}, "on_each_pair's_order": {"agree": 1, "disagree": 0}}, "PBE0-D3(BJ) against ωB97M-V": {"on_each_member's_sign": {"agree": 2, "disagree": 0}, "on_each_pair's_order": {"agree": 1, "disagree": 0}, "mean_difference": 0.1, "mean_absolute_difference_as_percent_of_the_mean_size": 1.2, "mean_absolute_difference_in_changes_between_members_as_percent_of_their_mean_size": 0.0}, "r²SCAN-D4 against ωB97M-V": {"on_each_member's_sign": {"agree": 2, "disagree": 0}, "on_each_pair's_order": {"agree": 1, "disagree": 0}, "mean_difference": -1.2, "mean_absolute_difference_as_percent_of_the_mean_size": 14.2, "mean_absolute_difference_in_changes_between_members_as_percent_of_their_mean_size": 28.6}, "LC-ωPBE-D3(BJ) against ωB97M-V": {"on_each_member's_sign": {"agree": 2, "disagree": 0}, "on_each_pair's_order": {"agree": 1, "disagree": 0}, "mean_difference": 0.55, "mean_absolute_difference_as_percent_of_the_mean_size": 6.5, "mean_absolute_difference_in_changes_between_members_as_percent_of_their_mean_size": 14.3}, "CCSD(T) against ωB97M-V": {"on_each_member's_sign": {"agree": 2, "disagree": 0}, "on_each_pair's_order": {"agree": 1, "disagree": 0}, "mean_difference": 1.4, "mean_absolute_difference_as_percent_of_the_mean_size": 16.6, "mean_absolute_difference_in_changes_between_members_as_percent_of_their_mean_size": 28.6}}}, {"quantity": "the product's shortest bond from the centre to that ligand, in Å", "methods_and_checks": ["B3LYP-D4 in C-PCM water, with no outer waters. Each species' form was chosen by ωB97M-V, allowing for outer waters, and so needn't be its lowest without them, or in another method."], "members": [{"member": "q = 0", "note": "In [TaO(C₆H₄NO₂)(OH)₂(H₂O)].", "B3LYP-D4": 2.089}, {"member": "q = −1", "note": "In [TaO(C₆H₄NO₂)(OH)₃]⁻.", "B3LYP-D4": 2.152}]}]}